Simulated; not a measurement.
{"formula": "Bi4Ti3O12", "space_group": "Pc", "property": "surface energy and band edges", "of": {"face": "(0 1 0)", "termination": "2 O, with 2 O at 0.16 Å and O at 0.89 Å beneath it as cut"}, "method": {"name": "r²SCAN on a slab, with HSE06 for the band edges that are marked so", "program": "dft", "known_error": "In our tests on ten faces, ionisation energies were on average 0.4 eV off in HSE06 and 0.8 in r²SCAN, and up to 1.1 and 1.7 too low (MgO), and seven faces' affinities 0.3 and 0.4 eV off on average, and up to 0.9 and 1.2; the surface energy is untested."}, "notes": ["The cut parts a slightly buckled plane of atoms, and a face that ends in the whole plane can have very different values.", "The cut breaks 11.0 Bi–O (2.19 to 2.56 Å) and 6.6 Ti–O (1.85 to 2.07 Å) bonds per nm², for the two new faces together.", "The slab is bare and stoichiometric. A learned potential (PET-OMat) chose its cut and starting positions, from which r²SCAN relaxed it, with its middle held. A reconstruction may have been missed.", "The remaining notes are on the crystal's structure and ground state.", "With spin–orbit coupling a gap in r²SCAN is usually too narrow, so it needn't be nearer the real one than the gap without."], "caution": "Some of these results are doubtful; see the notes after them.", "values": {"surface_energy_J_per_m2": 1.06, "ionisation_energy_eV": 6.69, "electron_affinity_eV": 3.91, "ionisation_energy_hse06_eV": 7.23, "electron_affinity_hse06_eV": 3.4, "gap_at_face_eV": 2.78, "tensile_surface_stress_averaged_over_directions_N_per_m": 0.1, "outer_atoms_move_out_from_slab_middle_A": {"O": {"least": -0.23, "greatest": -0.04}}}, "structure": {"cell": {"a": 16.789, "b": 5.41, "c": 5.464, "beta": 99.33}, "sites": [["Bi", "2a", 0, 0.227, 0], ["Bi", "2a", 0.154, 0.2712, 0.5815], ["Bi", "2a", 0.4459, 0.2464, 0.7437], ["Bi", "2a", 0.7114, 0.25, 0.8803], ["Ti", "2a", 0.3225, 0.2508, 0.2317], ["Ti", "2a", 0.5814, 0.2524, 0.3573], ["Ti", "2a", 0.8346, 0.252, 0.49], ["O", "2a", 0.0782, 0.4896, 0.8176], ["O", "2a", 0.0784, 0.01, 0.3177], ["O", "2a", 0.2183, 0.3041, 0.1861], ["O", "2a", 0.3347, 0.0352, 0.5378], ["O", "2a", 0.3584, 0.4838, 1.0006], ["O", "2a", 0.4656, 0.1856, 0.348], ["O", "2a", 0.5661, 0.4633, 0.6677], ["O", "2a", 0.6004, 0.0267, 0.1244], ["O", "2a", 0.6983, 0.3229, 0.4671], ["O", "2a", 0.8001, 0.0282, 0.2177], ["O", "2a", 0.8276, 0.4515, 0.8026], ["O", "2a", 0.9397, 0.191, 0.5527]], "relaxed_in": "r²SCAN", "starting_structure": "a calculated one from the Materials Project", "slab": {"atoms": 114, "thickness_A": 16.2, "surface_cell": {"a": 5.46, "b": 16.79, "gamma": 99.3}}}, "ground_state": {"method": "r²SCAN", "program": "dft", "energy_above_hull_meV_per_atom": 0, "magnetic_order": "none"}, "notes_on_the_results": {"notes": ["Relaxing forms new Bi–O bonds of 2.20 Å in place of severed ones.", "The surface stress isn't converged with thickness: a thinner slab gives 0.4 N/m.", "The values leave out spin–orbit coupling, which takes the crystal's gap from 2.78 to 2.65 eV, and can move both band edges.", "Another cut of this face gives 0.94 J/m².", "The remaining notes are on the crystal's structure and ground state.", "The ground state's band edges weren't searched for again with spin–orbit coupling, so its gap with that may be too wide.", "Without spin–orbit coupling, a wide gap in r²SCAN of an oxide of Bi is typically within about 10% of the measured edge of absorption."]}, "run_times": {"this_property": ["The learned potential PET-OMat, first guess at the structure, which DFT may not use (38 atoms): 11 s on 4 vCPUs (Intel Xeon).", "The learned potential PET-OMat, screening and relaxations of candidate slabs, 7 runs: from 9 s (at most 128 atoms) to 9.6 min (at most 128 atoms, 12 faces) on 16 vCPUs (AMD EPYC), summing to 28 min.", "r²SCAN single point, 26 runs: from 18 s (76 atoms, 3 k-points, cell with vacuum) to 8.8 min (38 atoms, 520 k-points) on 16 vCPUs, summing to 69 min.", "r²SCAN single point (38 atoms, 27 k-points): 52 s on 4 vCPUs (AMD EPYC).", "r²SCAN single point, 4 runs (cell with vacuum): from 11 min (190 atoms, 32 k-points) to 15 min (228 atoms, 24 k-points) on 32 vCPUs (AMD EPYC), summing to 52 min.", "r²SCAN relaxation in a fixed cell, 6 runs (3 k-points, cell with vacuum): from 53 s (76 atoms, 10 steps) to 6.4 min (228 atoms, 10 steps) on 16 vCPUs (AMD EPYC), summing to 14 min.", "r²SCAN single point with band energies, 4 runs: from 23 s (38 atoms, 30 k-points, bands at 1 k-point) to 7.4 min (228 atoms, 3 k-points, bands at 11 k-points, cell with vacuum) on 16 vCPUs (AMD EPYC), summing to 15 min.", "r²SCAN single point with band energies (38 atoms, 18 k-points, bands at 1 k-point): 35 s on 4 vCPUs (AMD EPYC).", "HSE06 single point with band energies (38 atoms, 30 k-points, bands at 4 k-points): 99 s on 32 vCPUs (AMD EPYC).", "HSE06 single point, 2 runs (76 atoms, 3 k-points, cell with vacuum): 26 to 28 min each on 16 vCPUs (AMD EPYC).", "Together these used 77 vCPU-hours.", "These runs were for 10 cuts of its faces together."]}}